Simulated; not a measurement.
{"formula": "Sc6C2Se3S", "space_group": "C2/m", "property": "optical response and colour of a metal", "method": {"name": "r²SCAN", "program": "dft", "known_error": "In our tests on 21 metals, its reflectance near 633 nm missed the measured one by 4 percentage points in the median, but by 19 to 28 in copper, TiN and AuAl₂, and in an earlier test by 38 in VN."}, "notes": ["The spectrum is that of independent particles, without local fields or spin–orbit coupling. The free electrons' damping isn't calculated, but taken as 0.1 eV. The transitions between bands are smeared by 0.1 eV, and their lifetimes, which would smooth peaks and dips, are left out.", "A reflectance is a flat surface's at normal incidence, and the colour is that of its mirror reflection in daylight. They and ε are means over polarisations. The film is free-standing and has that mean ε, and the sunlight is AM1.5G. The sphere is far smaller than the wavelength, and a value for a range is a mean over photon energy.", "The lowest plasmon is taken as the first energy at which ε₁ rises through zero with an ε₂ under 2, or under 5 if that zero is sharp. The strongest peak of energy loss can lie far higher."], "structure": {"cell": {"a": 6.228, "b": 10.785, "c": 6.495, "beta": 108.71}, "sites": [["Sc", "4i", 0.2067, 0, 0.2034], ["Sc", "8j", 0.2498, 0.3191, 0.2065], ["C", "4g", 0, 0.1672, 0], ["Se", "2c", 0, 0, 0.5], ["Se", "4h", 0, 0.3397, 0.5], ["S", "2b", 0, 0.5, 0]], "relaxed_in": "r²SCAN", "starting_structure": "a calculated one from the Alexandria database"}, "values": {"unscreened_plasma_energy_of_free_electrons_eV": 3.5, "least_unscreened_plasma_energy_over_polarisations_eV": 2.43, "polarisation_of_plasmon_and_onset": "in the direction in which the crystal conducts best", "lowest_plasmon_eV": 1.28, "interband_onset_eV": null, "width_of_clear_window_above_plasmon_eV": 0.0, "reflectance_percent": {"450 nm": 34, "550 nm": 35, "633 nm": 29, "650 nm": 28}, "permittivity_at_633_nm": {"ε1": 9.8, "ε2": 3.6}, "interband_ε2": {"0.5 eV": 2.3, "0.75 eV": 0.76, "1 eV": 0.76, "1.25 eV": 1.1, "1.5 eV": 1.2, "2 eV": 3.6, "3 eV": 7.7, "5 eV": 10}, "colour_CIELAB": {"L*": 65, "a*": -6, "b*": -1, "C*": 6}, "sunlight_absorbed_by_an_opaque_piece_percent": 64, "daylight_through_a_10_nm_film_percent": 46, "width_of_hyperbolic_range_eV": 0.33, "absorption_of_a_small_sphere_in_water_um2_per_um3": {"400 to 700 nm": 9.7, "700 to 1350 nm": 11}, "mean_interband_ε2_from_800_to_2500_nm": 1.1}, "ground_state": {"method": "r²SCAN", "program": "dft", "energy_above_hull_meV_per_atom": 0, "magnetic_order": "none"}, "notes_on_the_results": {"notes": ["The free electrons' plasma energy is 3.50 eV (4.0 along b, 3.9 along a and 2.4 perpendicular to the ab plane). The plasmon is given for light polarised in the direction in which the crystal conducts best. With the transitions between bands, the lowest plasmon lies at 1.28 eV, where that polarisation's ε₁ rises through zero and ε₂, with the free electrons' part, is 2.0.", "Up to 8 eV, the mean ε₂ of the transitions between bands has local peaks of 9.4 at 2.6 eV and 10 at 5.2 eV. For light polarised in the direction in which the crystal conducts best, the ε₂ of the transitions between bands is already over 1 at 0.3 eV, the lowest energy that is looked at, so no onset is given. It is over 1 at the plasmon, so no clear window, in which it would stay under 1, opens there.", "At 633 nm, depending on the polarisation, the reflectance runs from 26 to 34%, a contrast of 8 points.", "Between 0.5 and 5 eV, a small sphere of it in water absorbs with its most prominent peak at 1.11 eV, where its cross-section for each volume is 36 μm² per μm³ and ε is −3.3 + 2.2i for the polarisation that absorbs most. The sphere's plasmon needs ε₁ near −3.5 and a small ε₂.", "From 0.83 eV to 1.16 eV the crystal is hyperbolic: ε₁ is negative for one polarisation and positive for another, and in both larger in size than ε₂. The loss matters least at 0.93 eV, where ε is −9.4 + 2.7i along a and 3.8 + 1.1i perpendicular to the ab plane. Its lower end is set by the positive ε₁, and just beyond it ε is 1.1 + 1.4i perpendicular to the ab plane. Its upper end is set by the negative ε₁, and just beyond it ε is −2.1 + 2.2i along b."]}, "run_times": {"this_property": ["r²SCAN single point with independent-particle optics (12 atoms, 288 k-points, 158 bands, k·p interpolation between the k-points): 53 s on 16 vCPUs (AMD EPYC)."]}}